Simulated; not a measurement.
{"title": "A matched pair for the selective deposition of Ru: Ru(EtCp)(dmpd), with no inhibitor, on Mo(110) and on SiO₂", "precursor": "Ru(EtCp)(dmpd) [(2,4-dimethylpentadienyl)(ethylcyclopentadienyl)ruthenium]", "co-reactant": "H₂ [hydrogen]", "series": ["Selective deposition: Ru(EtCp)(dmpd) [(2,4-dimethylpentadienyl)(ethylcyclopentadienyl)ruthenium], with no inhibitor, on two surfaces. The first is each member in turn, and the second is amorphous SiO₂ with 4.1 OH per nm²", "Selective deposition: each precursor, with no inhibitor, on two surfaces. The first is bare Mo(110), and the second is amorphous SiO₂ with 4.1 OH per nm²"], "method": "Plane-wave PAW DFT, on periodic slabs. Learned potentials quenched any glass and proposed the poses and paths, and r²SCAN+rVV10 refined the lowest, so it gives the structures, bond lengths and charges. The other functionals' energies are single points on those structures, with hybrids only where the slab has a gap. A lower pose or path may exist, and only a few sorts of first reaction were searched.", "known_errors": "Such calculations failed our test of whether they predict a measured selectivity. A kinetic rule, which we fixed beforehand, turned their energies into a call of growth on one surface, on the other, or with no selectivity. It was right for 22 of 50 published cases (44%), where always saying “no selectivity” is right for 25. Of the 25 selective cases it got 6 and had 3 backwards, and it called 9 of the other 25 selective. Where all the functionals agreed it was right for 19 of 38. On 24 further cases it got 11, as does that same guess. This tests the slabs, the energies and that rule together, and says nothing of any one energy's accuracy. The simpler comparisons of rates that are given here weren't tested themselves, and neither they nor the methods' agreement should be read as a forecast of whether or where a film grows. Each surface is one small, ideal patch, which is taken to stay as it is. A rate is that of the most reactive site that was found, however scarce, so a face with few such sites can seem as reactive as one with many. Steps, grain boundaries, dirt, later reactions, the precursor's decomposition in the gas and the growth of nuclei are left out, so a ratio of first steps' rates isn't a film's selectivity. This method's transition states missed our check against measurements: r²SCAN+rVV10 put 18 of 19, mostly of small molecules on silicon and metals, lower against the gas than experiments do, and was off by 0.38 eV on average (76% of their mean size, or 3.7 decades in a rate at 250 °C), and rev-vdW-DF2 by 0.30 eV (59%). A second check judged r²SCAN+rVV10's mean errors by pass marks that we fixed beforehand. Its measurements are mostly of small molecules, and its desorptions mostly of weakly bound ones, near 200 K. The 55 free-energy barriers to desorption from metals were 22% off, mostly too high, which passes, but is no better than guessing one value for all (rev-vdW-DF2 was 30% off, mostly too low, and misses). Without Au and Ag r²SCAN+rVV10's error is 32%, which would miss. The 31 on bare oxides and graphite were 18% off, which passes (rev-vdW-DF2 was 29% off, and misses). The 20 prefactors of desorption were 1.5 decades off, mostly too high, which only just passes, but is no better than guessing one value for all. The 16 free-energy barriers to a first reaction on metals were 26% off, mostly too low, which misses (rev-vdW-DF2 was 26% off, mostly too low, and misses). The 14 free-energy barriers to a layer's decomposition on metals were 51% off, mostly too high, which misses, and is no better than guessing one value for all (rev-vdW-DF2 was 50% off, and misses). The worst was four times too high, in a perfect layer that left its fragments no free site, and 3 more layers gave no value. The 10 chances that a precursor reacts at a collision were 4.2 decades off, too high in 8, which misses, and is no better than guessing one value for all (rev-vdW-DF2 was 4.0 decades off, too high in 8, and misses). About half of those references are our estimates from the dose that saturates a face, whereas the calculation is for its best site. The 12 chances that H₂ or CH₄ reacts at a collision with a metal were 1.6 decades off, too high in 12, which passes (rev-vdW-DF2 was 1.0 decades off, too high in 10, and passes). The 43 full layers' densities were 27% off, which misses. On metals the outcome was right for 42 of 43 molecules that react on heating, and 18 of 27 that leave whole, which misses. Another 5 of its slowest cases hadn't ended. No rate was checked for a precursor of Mo, Ru or Hf, on a native oxide, or for any precursor on a layer. The SiO₂ slab isn't in its lowest form. The values here count from the slab as it was prepared, unless they say otherwise.", "definitions": "Energies are electronic ones, in eV, with no zero-point term. A binding energy, a top and a reaction energy count from the surface and the molecule apart, and are negative where they lie lower. A reaction's top is its highest saddle, or what stands in for one, and its products may lie higher still. Its barrier is that top above the whole molecule's bound state, as it's given. No barrier was searched between that state and the gas or a path's start, so the desorption barrier is taken as the binding's size. A reaction's values are those of the site where its path was followed, and its product may lie lower at another. A table of the fastest reaction's rates takes each method's own fastest at each temperature. A star marks what is bound to the surface, and ·H a molecule or ligand that has taken up a hydrogen.", "rates": {"about": "Rates are by transition-state theory, from each named method's energies on r²SCAN+rVV10's structures, with a value for each temperature. The spread is the range of the methods' logarithms. rev-vdW-DF2 and optB88-vdW are close kin, so their agreement shows little. Gases are ideal, with their translation, rigid rotation, symmetry number and spin. Calculated vibrations are r²SCAN+rVV10's harmonic ones, of the whole molecule and of the surface's light atoms that it engages. A small imaginary one counts as real, and any under 50 cm⁻¹ is raised to that. Estimated vibrations come from a rule of ours, which turns a gas's rigid motions into soft vibrations and is fitted to calculated ones, so their prefactors are only typical ones. On 919 calculated states, most of them outside that fit, it misses the free energy's thermal part by 12% on average (about 13-fold in a rate at 280 °C), and by far more with bulky ligands, so it's shifted to match a like calculated state where there is one. Where H₂ meets a precursor's fragment, the estimate for a top or an added product is instead the median of the like calculated ones, which misses those by 7% on average. Every site is taken to cover 0.2 nm², to match the calculated one, to ignore its neighbours and to trap each molecule that strikes it while it's empty. Desorption follows from that by detailed balance. “At once” marks a constant over kT/h, about 10¹³ s⁻¹, where this theory fails and no spread is given. A reaction's rate is how fast an unreacted site is converted for good, if that were its only reaction. A product can fall back until its by-product leaves, or until a further step uses it up, which is assumed to take a second. Only the time that a site spends unreacted is counted, unless a reaction's note says otherwise, so a rate can exceed that step's. An H atom that splits off an arriving molecule on a metal is assumed not to return. The rate includes the wait for a molecule, so it can't exceed the collisions, and methods that all reach that limit may still differ on the barrier. Tunnelling, other conformers and a weakly bound molecule's free gliding are left out, so the spread isn't the whole error. These are single steps on an ideal face, and not rates of growth.", "celsius": [150, 250, 350], "pressures_Pa": {"precursor": 10, "co-reactant": 100}}, "surfaces": {"Mo(110)": {"is": "bare Mo(110)", "work_function_eV": {"r²SCAN+rVV10": 4.74}}, "SiO₂": {"is": "amorphous SiO₂ with 4.1 OH per nm²", "note": "This is one patch of 1.5 nm² of one glass, whose sites differ from each other and from other patches'. It has strained small rings, and hollows about 5 Å deep.", "slab's_band_edges_from_the_vacuum_eV": {"r²SCAN+rVV10": {"highest_filled": -8.15, "lowest_empty": -1.93}, "HSE06-D3(BJ)": {"highest_filled": -9.09, "lowest_empty": -1.75}}}}, "co_reactant_on_the_clean_surface": {"Mo(110)": {"cell": "1.12 nm², 64 atoms before the gas, 3×3 k-points and 510 eV", "whole_molecule": {"shortest_distances_Å": {"its H to the face's Mo": 1.88}, "its_most_stretched_bond": "H–H, by 17%", "bader_charge_of_the_bound_molecule_e": -0.17, "binding_energy_eV": {"r²SCAN+rVV10": -0.5, "rev-vdW-DF2": -0.4, "optB88-vdW": -0.35, "spread": "0.15 eV (30%)"}, "vibrations": "calculated", "desorption": {"log10_rate_constant_per_second": {"r²SCAN+rVV10": [9.2, 10.2, 10.9], "rev-vdW-DF2": [10.3, 11.1, 11.7], "optB88-vdW": [10.9, 11.6, 12.1], "spread": [1.7, 1.4, 1.2]}}}, "fastest_reaction_by_r²SCAN+rVV10_at_250_C": {"equation": "H₂ → H* + H*", "sort": "scission of its H–H bond", "lengths_at_its_top_Å": {"H–H, parting": 1.06}, "bader_charge_of_the_gas's_atoms_at_its_end_e": -0.98, "barrier_eV": {"r²SCAN+rVV10": 0.05, "rev-vdW-DF2": 0.07, "optB88-vdW": 0.08, "spread": "0.03 eV"}, "top_eV": {"r²SCAN+rVV10": -0.45, "rev-vdW-DF2": -0.34, "optB88-vdW": -0.27, "spread": "0.18 eV (40%)"}, "reaction_energy_eV": {"r²SCAN+rVV10": -1.62, "rev-vdW-DF2": -1.41, "optB88-vdW": -1.33, "spread": "0.29 eV (18%)"}, "vibrations": "calculated"}, "log10_rate_of_the_fastest_reaction_per_site_per_second": {"r²SCAN+rVV10": [6.3, 6.2, 6.2], "rev-vdW-DF2": [6.3, 6.2, 6.1], "optB88-vdW": [6.2, 6.2, 6.1], "spread": [0.1, 0.0, 0.1]}}}, "co_reactant_on_what_the_precursor_leaves_at_250_C": {"SiO₂": {"the_fragment": "It's the product of O–H* + Ru(EtCp)(dmpd) → O–Ru(EtCp)* + Hdmpd. The fragment is taken as given. By r²SCAN+rVV10 at 250 °C and 10 Pa it forms at 10^-3.0 s⁻¹ for each site. That first reaction has doubts of its own. An atom that is called the face's may be the fragment's.", "whole_molecule": {"shortest_distances_Å": {"its H to the face's Ru": 1.74}, "its_most_stretched_bond": "H–H, by 15%", "bader_charge_of_the_bound_molecule_e": -0.03, "binding_energy_eV": {"r²SCAN+rVV10": -0.43, "rev-vdW-DF2": -0.35, "optB88-vdW": -0.35, "HSE06-D3(BJ)": -0.4, "ωB97M-V": -0.42, "spread": "0.08 eV (19%)"}, "vibrations": "calculated", "desorption": {"log10_prefactor_per_second_at_250_C": 15.3, "log10_rate_constant_per_second": {"r²SCAN+rVV10": [11.4, 12.1, 12.6], "rev-vdW-DF2": [12.3, 12.9, "at once"], "optB88-vdW": [12.3, 12.9, "at once"], "HSE06-D3(BJ)": [11.7, 12.4, 12.8], "ωB97M-V": [11.4, 12.2, 12.7], "spread": [0.9, 0.8, null]}}}, "fastest_reaction_by_r²SCAN+rVV10_at_250_C": {"equation": "Ru(EtCp)* + H₂ → RuH* + EtCpH", "doubts": ["Some of these results are doubtful; see the notes after them."], "sort": "transfer of its hydrogen to the fragment's EtCp", "lengths_at_its_top_Å": {"H–H, parting": 2.65, "H–C, forming": 2.07, "Ru–H, forming": 1.59}, "barrier_eV": {"r²SCAN+rVV10": 1.5, "rev-vdW-DF2": 1.35, "optB88-vdW": 1.42, "HSE06-D3(BJ)": 1.62, "ωB97M-V": 1.79, "spread": "0.44 eV (29%)"}, "top_eV": {"r²SCAN+rVV10": 1.08, "rev-vdW-DF2": 1.01, "optB88-vdW": 1.07, "HSE06-D3(BJ)": 1.22, "ωB97M-V": 1.37, "spread": "0.36 eV (33%)"}, "reaction_energy_with_the_by_product_in_the_gas_eV": {"r²SCAN+rVV10": 3.79, "rev-vdW-DF2": 3.8, "optB88-vdW": 3.93, "HSE06-D3(BJ)": 3.65, "ωB97M-V": 3.51, "spread": "0.42 eV (11%)"}, "the_same_with_the_product_settled_to_a_lower_form_which_the_rates_do_not_use_eV": {"r²SCAN+rVV10": 2.72, "rev-vdW-DF2": 3.04, "optB88-vdW": 3.13, "HSE06-D3(BJ)": 2.62, "ωB97M-V": 2.64, "spread": "0.51 eV (19%)"}, "desorption_barrier_of_the_by_product_eV": {"r²SCAN+rVV10": 3.89, "rev-vdW-DF2": 3.82, "optB88-vdW": 3.94, "HSE06-D3(BJ)": 3.64, "ωB97M-V": 3.35, "spread": "0.59 eV (15%)"}, "vibrations": "calculated and estimated", "log10_prefactor_per_second_at_250_C": 12.9, "notes_on_the_results": {"doubts": ["By r²SCAN+rVV10 at 250 °C its product mostly falls back, so its rate rests on the assumed further step, and would be higher if that is quicker.", "Its saddle is very loose, or another motion's."]}}, "log10_rate_of_the_fastest_reaction_per_site_per_second": {"r²SCAN+rVV10": [-10.3, -10.3, -10.3], "rev-vdW-DF2": [-11.1, -11.0, -11.0], "optB88-vdW": [-11.2, -11.1, -11.1], "HSE06-D3(BJ)": [-11.8, -11.3, -11.2], "ωB97M-V": [-13.6, -12.8, -12.5], "spread": [3.3, 2.5, 2.2]}, "other_reactions": [{"equation": "Ru(EtCp)* + H₂ → RuH(EtCp)* + H*, with that H on an atom that held the fragment", "doubts": ["Some of these results are doubtful; see the notes after them."], "r²SCAN+rVV10": {"top_eV": 0.44, "reaction_energy_eV": 0.41}, "notes_on_the_results": {"doubts": ["At 250 °C its product mostly falls back.", "Its product is only a shoulder just past the saddle, and no settled form of it was found."]}}]}}, "comparison": {"about": "These are calculated steps on ideal slabs, and no forecast of whether or where a film grows, even where the methods agree. A rule that we built on such steps called 22 of 50 published cases of selective deposition rightly (44%), where always saying “no selectivity” gets 25. What follows comes from the same states as the rates above. The precursor's uptake is how often an empty site gains it for at least a second. Where the bound molecule stays that long, every collision is assumed to count, less any that a calculated saddle before that state turns back. Otherwise it's the collisions times the chance of its likeliest reaction that leaves its central atom there. It has a range where a product can fall back or carry that atom off, or where the whole molecule, if it ignored its neighbours, would fill most sites but leaves within a second, as the further step that uses that state up takes a second or no time. Where r²SCAN+rVV10 has a by-product leave within that second, its calculated exit is the further step, and gives no range.", "log10_of_the_precursor's_uptake_on_Mo(110)_over_that_on_SiO₂": {"r²SCAN+rVV10": ["0.0 to 7.8", 7.1, 5.8], "rev-vdW-DF2": ["0.1 to 9.6", 8.1, 6.6], "optB88-vdW": ["0.0 to 4.3", 4.3, 3.4], "spread": [5.3, 3.8, 3.2]}, "at_250_C": "By r²SCAN+rVV10, on Mo(110) the precursor binds by 4.0 eV and stays, and is assumed to be taken up at every collision, which is an upper limit, as any barrier on its way in is left out. On Mo(110) its bound state already has a bond far longer than in the gas, and so is partly reacted. On SiO₂ the precursor is taken up by reacting (O–H* + Ru(EtCp)(dmpd) → O–Ru(EtCp)* + Hdmpd), at very roughly 10^-3 s⁻¹. On SiO₂ the top is approximate, so the rate is rough. Its calculated uptake is at least tenfold faster on Mo(110) by all 3 methods."}, "run_times": {"about": "Measured hours of all the calculations that this pair draws on, most of which other records share. A card is a GPU.", "programs": ["dft", "dft", "PET-MAD-S 1.6.0", "dft-python", "simple-dftd3 1.7"], "r²SCAN+rVV10": {"core_hours": 1289.25, "card_hours": 0.22}, "rev-vdW-DF2": {"core_hours": 50.12}, "optB88-vdW": {"core_hours": 64.65}, "HSE06-D3(BJ)": {"core_hours": 38.29, "card_hours": 0.1}, "ωB97M-V": {"core_hours": 86.62, "card_hours": 0.32}, "searches, and other runs": {"core_hours": 302.31, "card_hours": 0.2}}}